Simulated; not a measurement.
{"formula": "TaMo10", "space_group": "C2/m", "property": "relaxed structure and formation energy", "method": {"name": "r²SCAN", "program": "dft", "known_error": "On alloys and other crystals with few anions or none in our tests, it missed measured formation enthalpies by 0.05 eV per atom and volumes by 1.5% on average. Its competing phases and elements may have used any of our builds. Put on one zero, their energies agreed within 0.13 meV per atom in nine of ten, but about one magnetic run in fifty ended in another state."}, "notes": ["A learned potential took the relaxation's first steps, and DFT finished it. No distortion of lower symmetry was looked for, except any that an order of spins or orbitals brings, so the crystal may be unstable against one.", "The values with spin–orbit coupling rest on a further run, with no atom moved. All the others leave it out.", "The hull is built from a list of measured and predicted phases of these elements, in the same method. Most of those were relaxed by a learned potential and then loosely by DFT, which in a few left the potential's cell as it was.", "In our tests the cohesive energies of 22 transition metals missed by 0.4 eV per atom on average, and a compound carries its elements' errors in proportion.", "The states at the Fermi level are averaged over about 0.1 eV.", "A label such as Mo1 counts that element's sites, in the structure's order.", "The formation energy is relative to bcc Ta and bcc Mo.", "Our list of phases has no other structure of this formula, so none was compared."], "values": {"formation_energy_eV_per_atom": -0.049, "energy_above_hull_meV_per_atom": 4, "cohesive_energy_eV_per_atom": 5.89, "band_gap_eV": 0.0, "states_at_fermi_level_per_eV_per_atom": 0.47, "unenhanced_sommerfeld_coefficient_mJ_per_K2_per_mol_of_atoms": 1.12, "density_g_per_cm3": 10.88, "volume_Å3_per_atom": 15.82, "magnetic_order": "none", "formation_energy_with_spin_orbit_eV_per_atom": -0.051, "band_gap_with_spin_orbit_eV": 0.0, "states_at_fermi_level_with_spin_orbit_per_eV_per_atom": 0.47, "dimensions_of_bonding": 3, "is_polar": false, "nearest_neighbours_Å": {"Mo–Mo": 2.71, "Ta–Mo": 2.75}, "neighbours": {"Ta": "14 Mo (6 at 2.75, 2 at 2.76 and 6 at 3.16 Å)", "Mo1": "13 Mo (7 at 2.72 to 2.74 and 6 at 3.14 to 3.18 Å) and 1 Ta at 2.75 Å", "Mo2": "13 Mo (7 at 2.71 to 2.75 and 6 at 3.15 to 3.18 Å) and 1 Ta at 2.76 Å", "Mo3": "13 Mo (8 at 2.72 to 2.75 and 5 at 3.15 to 3.17 Å) and 1 Ta at 3.16 Å", "Mo4": "12 Mo (6 at 2.71 to 2.75 and 6 at 3.14 to 3.21 Å) and 2 Ta at 2.75 Å", "Mo5": "12 Mo (8 at 2.74 to 2.75 and 4 at 3.16 to 3.17 Å) and 2 Ta at 3.16 Å"}, "lowest_mixture_of_other_formulas": [{"formula": "TaMo15", "space_group": "Pm-3m", "share_of_atoms": 0.675, "formation_energy_eV_per_atom": -0.037, "structure_is_by_analogy": true}, {"formula": "Ta3Mo17", "space_group": "C2/m", "share_of_atoms": 0.325, "formation_energy_eV_per_atom": -0.086, "structure_is_from": "our own calculations"}], "energy_above_that_mixture_meV_per_atom": 4}, "structure": {"cell": {"a": 13.049, "b": 4.474, "c": 6.889, "beta": 120.06}, "sites": [["Ta", "2a", 0, 0, 0], ["Mo", "4i", 0.0912, 0, 0.4566], ["Mo", "4i", 0.1829, 0, 0.908], ["Mo", "4i", 0.272, 0, 0.363], ["Mo", "4i", 0.3617, 0, 0.8162], ["Mo", "4i", 0.455, 0, 0.2729]], "relaxed_in": "r²SCAN", "before_relaxation": {"source": "a guess, made by putting other elements into another crystal's structure, and relaxing or resizing it with learned potentials", "space_group": "C2/m", "cell": {"a": 13.078, "b": 4.485, "c": 6.917, "beta": 120.1}, "sites": [["Ta", "2a", 0, 0, 0], ["Mo", "4i", 0.091, 0, 0.4576], ["Mo", "4i", 0.1829, 0, 0.9072], ["Mo", "4i", 0.2715, 0, 0.3622], ["Mo", "4i", 0.3613, 0, 0.8154], ["Mo", "4i", 0.4552, 0, 0.2723]]}}, "notes_on_the_results": {"notes": ["The relaxed crystal is itself among the listed phases, one built by analogy with a form of TaW₂Mo₈.", "No lower state came from starting with parallel spins."]}, "run_times": {"relaxation_and_ground_state": ["The learned potential PET-MAD, first guess at the structure, which DFT may not use (11 atoms): 13 s on 4 vCPUs (AMD EPYC).", "r²SCAN single point, 2 runs (11 atoms): 19 s (200 k-points, light settings) and 31 s (48 k-points, spin-polarised) on 4 vCPUs (Intel Xeon).", "r²SCAN single point, 3 runs (11 atoms): from 5 s (200 k-points, spin-polarised, light settings) to 22 s (560 k-points) on 16 vCPUs, summing to 42 s.", "r²SCAN relaxation, 2 runs (11 atoms): 7 s (240 k-points, 5 steps) and 22 s (560 k-points, 4 steps) on 16 vCPUs.", "r²SCAN single point with band energies (11 atoms, 270 k-points, bands at 368 k-points): 8 s on 16 vCPUs (AMD EPYC).", "r²SCAN single point with density of states (11 atoms, 135 k-points, 1,080-point k-mesh for the density of states): 27 s on 16 vCPUs (Intel Xeon).", "r²SCAN+SOC single point with density of states (11 atoms, 135 k-points, 1,080-point k-mesh for the density of states): 2.4 min on 16 vCPUs (Intel Xeon).", "Together these used 70 vCPU-minutes."]}}